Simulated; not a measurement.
{"formula": "Nb4InAlC2", "space_group": "P-6m2", "property": "orbital make-up of the electronic states", "method": {"name": "r²SCAN, with Löwdin's projections of the states", "program": "our DFT code", "known_error": "In our tests on 61 crystals, our DFT code and VASP agreed within 0.05 eV on a centre and 1 point on a share nine times in ten, but another choice of orbitals often changes a share by 10 to 60% of itself, and typically moves a centre by 0.1 eV, or by 0.3 for an early metal's d and 0.7 for a metal's p."}, "notes": ["Our DFT code projects the states on free atoms' orbitals, made orthogonal by Löwdin's method, and our own script averages over energy, so counts and shares are approximate.", "A shell's centre is the mean energy of the middle 80% of its filled states, over all its element's atoms, and its marks are the means around their 10% and 90% points. Its count includes its share of the bonds, so a formally empty shell has one too.", "Energies are from the Fermi level, and states are counted down to −17 eV. A shell may have gaps between its marks, so its centre is a mean and needn't be a level. Weight in a distant band can pull a mark far out, and the centre too.", "Densities of states are of both spins, and are converged to about 5%, except beside narrow peaks and in dips. Those at the Fermi level are averaged over about 0.1 eV, so beside a steep edge they take in its tail.", "The rest of the states lies in shells that aren't named, such as most elements' outer s, or in no orbital, as between the atoms. Most metals' empty p shells aren't projected on, so their neighbours' counts and shares take in part of that weight.", "These states are calculated without spin–orbit coupling, which would split In 5p."], "structure": {"cell": {"a": 3.142, "c": 14.216}, "sites": [["Nb", "2g", 0, 0, 0.3428], ["Nb", "2h", "1/3", "2/3", 0.1713], ["In", "1a", 0, 0, 0], ["Al", "1d", "1/3", "2/3", 0.5], ["C", "2i", "2/3", "1/3", 0.2565]], "relaxed_in": "r²SCAN", "starting_structure": "a calculated one, made by putting other elements into a structure from the Materials Project or the Crystallography Open Database and relaxing it with the learned potential PET-OMat"}, "values": {"filled_shells": {"Nb 4d": {"electrons_per_atom": 4.1, "centre_eV": -3.14, "lower_mark_eV": null, "upper_mark_eV": -0.7}, "In 5s": {"electrons_per_atom": 1.0, "centre_eV": -6.02, "lower_mark_eV": -8.9, "upper_mark_eV": -2.7}, "In 5p": {"electrons_per_atom": 2.1, "centre_eV": -3.35, "lower_mark_eV": null, "upper_mark_eV": -1.3}, "Al 3p": {"electrons_per_atom": 2.1, "centre_eV": -2.95, "lower_mark_eV": -6.6, "upper_mark_eV": -1.3}, "C 2p": {"electrons_per_atom": 3.1, "centre_eV": -4.73, "lower_mark_eV": -6.0, "upper_mark_eV": -3.3}}, "states_at_the_fermi_level_per_eV_per_atom": 0.44, "mean_states_per_eV_per_atom_in_ranges_from_the_fermi_level": {"−1.5 to 0 eV": 0.37, "−0.3 to 0 eV": 0.46, "0 to 0.3 eV": 0.38, "0 to 1.5 eV": 0.54}, "shares_at_the_fermi_level_percent": {"Nb 4d": 87, "C 2p": 4, "Al 3p": 4, "In 5p": 3, "the rest": 3}, "states_at_the_fermi_level_per_eV_per_atom_of_its_element": {"Nb 4d": 0.77, "In 5s": 0.003, "In 5p": 0.11, "Al 3p": 0.12, "C 2p": 0.064}}, "ground_state": {"method": "r²SCAN", "program": "our DFT code", "energy_above_hull_meV_per_atom": 6, "magnetic_order": "none"}, "notes_on_the_results": {"notes": ["Part of Nb 4d lies far down, among the s bands, which pull its lower mark down to −7.6 eV, so that isn't given as a value.", "Part of In 5p lies far down, among the s bands, which pull its lower mark down to −7.6 eV, so that isn't given as a value.", "Within 1.5 eV of the Fermi level the density of states, per eV and atom and averaged over about 0.1 eV, is highest (0.74) at +0.90 eV. Within 1.5 eV of the Fermi level it is lowest (0.28) at −0.45 eV."]}, "run_times": {"this_property": ["Our DFT code, r²SCAN single point with density of states (8 atoms, 507 k-points, 2,880-point k-mesh for the density of states): 43 s on 4 vCPUs (AMD EPYC)."]}}